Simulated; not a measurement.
{"formula": "NaCrPu2N4", "space_group": "Cmcm", "property": "band gap", "method": {"name": "HSE06, without phonons or spin–orbit coupling", "program": "dft"}, "notes": ["HSE06 exaggerates a metal's splitting of the spins, and can make a half-metal of one that really has no such gap, or no moments.", "The calculation keeps the crystal's symmetry, so it could miss a gap that needs orbitals or charges to order, or atoms to pair.", "The remaining notes are on the crystal's structure and ground state.", "A partly filled 5f shell has several states in r²SCAN, and a calculation can end in one that is up to 0.1 eV per atom above the lowest, with another gap and another ranking of the magnetic orders. In our tests, r²SCAN's volumes for metals with moments on plutonium ran from 6% too small to 10% too large.", "The ground state's moments on plutonium are the spins alone, without the orbital moments that spin–orbit coupling brings. The real moments on plutonium, and their order, may be quite different, and in many such metals they vanish.", "DFT can miss strong correlation in the 5f bands of plutonium, so the real states at the Fermi level may be quite different.", "r²SCAN can give a metal moments that are too large, or that the real one lacks, and can choose the wrong order."], "caution": "Some of these results are doubtful; see the notes after them.", "structure": {"cell": {"a": 3.473, "b": 12.121, "c": 11.655}, "sites": [["Na", "4c", 0, 0.0672, 0.25], ["Cr", "4c", 0, 0.8114, 0.25], ["Pu", "8f", 0, 0.3701, 0.0431], ["N", "4a", 0, 0, 0], ["N", "4c", 0, 0.3881, 0.25], ["N", "8f", 0, 0.2483, 0.6059]], "relaxed_in": "r²SCAN", "starting_structure": "a calculated one from the Alexandria database"}, "values": {"band_gap_eV": 0.0, "gap_of_one_spin_eV": 3.11}, "ground_state": {"method": "r²SCAN", "program": "dft", "energy_above_hull_meV_per_atom": 79, "band_gap_eV": 0.0, "band_gap_with_spin_orbit_eV": 0.0, "magnetic_order": "ferromagnetic"}, "notes_on_the_results": {"notes": ["It is a half-metal in HSE06: the minority spin has a gap of 3.11 eV, with the Fermi level about 2.0 eV above the gap's lower edge.", "In r²SCAN it is a half-metal too.", "The remaining notes are on the crystal's structure and ground state.", "Without a U, r²SCAN may turn an insulating nitride with moments into a metal: in our tests HSE06 opened a gap of over 0.3 eV in 12 of 40 such metals."], "on_the_method": {"known_error": "In our tests HSE06 and r²SCAN disagreed on which magnets are half-metals, as on Co₂MnSi and Co₂FeSi, and we have no test of one spin's gap against measurement."}}, "run_times": {"this_property": ["HSE06 single point with band energies (16 atoms, 96 k-points, bands at 9 k-points, spin-polarised): 50 min on 16 vCPUs (Intel Xeon).", "HSE06 single point with band energies (16 atoms, 96 k-points, bands at 9 k-points, spin-polarised): 13 min on 32 vCPUs (Intel Xeon).", "PBEsol+U single point, 5 runs (16 atoms, 12 k-points, spin-polarised): 13 to 32 s each on 4 vCPUs (Intel Xeon), summing to 1.9 min.", "PBEsol+U search for the lowest filling of the orbitals (16 atoms, 12 k-points, spin-polarised, light settings): 29 s on 4 vCPUs (Intel Xeon).", "HSE06 single point with band energies, with its SCF unconverged, 4 runs (16 atoms, 96 k-points, bands at 9 k-points, spin-polarised): 2.2 to 4.0 min each on 32 vCPUs (Intel Xeon), summing to 13 min.", "Together these used 27 vCPU-hours."]}}